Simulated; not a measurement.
{"formula": "Pb15TiO17", "space_group": "Pmm2", "property": "phonon spectrum", "method": {"name": "harmonic phonons by finite displacements in r²SCAN+rVV10", "program": "The DFT code for the forces and phonopy 4.13 for the dynamical matrices, with our own scripts for the force constants, their interpolation and the sums", "known_error": "In our tests of r²SCAN on insulators without moments, the highest optical frequency at Γ, without any longitudinal shift, was typically 1.3% from the measured one (91 crystals) and the entropy at 298 K 1.2% (62), with nine in ten within about 6 and 4%, but one soft polar mode was 30% too low. Those tests had phonopy's usual interpolation, and not this one, which hasn't been tested against measurement. It's least sure for the softest sound waves, which it can make too stiff or too soft, and so for the displacements, above all in layers, chains or molecules."}, "notes": ["The force constants are from frozen waves at 8 distinct wavevectors, on a superlattice that is at least 7 Å across. One further wave was calculated apart, and the interpolation doesn't use it.", "The LO–TO splitting is from Born charges and ε∞ found by perturbation theory with r²SCAN.", "The optical frequencies at Γ are without the shift of the longitudinal modes.", "The sums over the modes are given whether or not the crystal survives to each temperature, and leave out anharmonicity and thermal expansion.", "But for a few atoms, the crystal's cell is nearly 8 copies of a smaller one.", "The smaller cell's bands and phonon branches are folded into this one's zone, so a gap may be direct, or a state or mode lie at Γ, only by that folding.", "An instability between the calculated wavevectors could be missed, as could a weak one to a uniform strain.", "The Debye temperature is that of a Debye spectrum with the same mean frequency, and can lie far from the usual one, which rests on the sound waves.", "Wavevectors q are in the reciprocal axes of the conventional cell.", "The vibrations are calculated without spin–orbit coupling, which can shift them with such heavy atoms.", "The remaining notes are on the crystal's structure and ground state.", "The gap in r²SCAN+rVV10 is typically 20 to 30% too narrow, by our tests."], "caution": "Some of these results are doubtful; see the notes after them.", "structure": {"cell": {"a": 3.824, "b": 32.884, "c": 4.895}, "sites": [["Pb", "1a", 0, 0, 0], ["Pb", "2g", 0, 0.1264, 0], ["Pb", "2g", 0, 0.2527, 1], ["Pb", "2g", 0, 0.3792, 0.9961], ["Pb", "2h", 0.5, 0.0632, 0.5201], ["Pb", "2h", 0.5, 0.1896, 0.5202], ["Pb", "2h", 0.5, 0.3159, 0.52], ["Pb", "2h", 0.5, 0.4425, 0.4988], ["Ti", "1b", 0, 0.5, 0.9132], ["O", "1b", 0, 0.5, 0.2666], ["O", "1c", 0.5, 0, 0.7419], ["O", "1d", 0.5, 0.5, 0.7923], ["O", "2g", 0, 0.0632, 0.7782], ["O", "2g", 0, 0.1895, 0.7782], ["O", "2g", 0, 0.3159, 0.7779], ["O", "2g", 0, 0.444, 0.7815], ["O", "2h", 0.5, 0.1264, 0.742], ["O", "2h", 0.5, 0.2528, 0.742], ["O", "2h", 0.5, 0.379, 0.74]], "relaxed_in": "r²SCAN+rVV10", "starting_structure": "a calculated one from the Materials Project"}, "values": {"has_imaginary_modes": false, "highest_frequency_cm-1": 846, "optical_frequencies_at_gamma_cm-1": [17, 17, 25, 26, 30, 30, 34, 34, 46, 46, 50, 51, 54, 55, 60, 61, 63, 63, 68, 69, 71, 76, 77, 79, 82, 84, 85, 86, 86, 92, 92, 104, 107, 118, 122, 122, 129, 134, 139, 142, 146, 148, 149, 178, 204, 240, 249, 273, 276, 281, 283, 298, 304, 308, 328, 332, 339, 339, 339, 343, 343, 348, 350, 354, 355, 358, 362, 364, 372, 376, 381, 386, 389, 394, 397, 403, 407, 408, 410, 413, 413, 420, 420, 420, 421, 423, 426, 429, 433, 436, 437, 455, 542, 573, 604, 778], "highest_longitudinal_frequency_at_gamma_cm-1": 791, "frequencies_at_zone_boundary_cm-1": {"q = (0, 1/2, 0)": [8, 8, 13, 13, 15, 16, 25, 26, 36, 37, 42, 42, 44, 44, 54, 54, 57, 58, 62, 63, 65, 66, 70, 72, 75, 77, 79, 82, 84, 85, 86, 87, 88, 98, 99, 111, 115, 122, 124, 128, 134, 138, 143, 146, 148, 149, 192, 204, 249, 262, 275, 275, 291, 294, 298, 318, 323, 327, 339, 339, 343, 344, 347, 348, 349, 353, 353, 354, 363, 366, 373, 375, 380, 386, 389, 395, 396, 403, 407, 407, 410, 412, 413, 420, 420, 420, 421, 423, 426, 429, 433, 435, 437, 438, 455, 542, 573, 625, 778], "q = (0, 0, 1/2)": [32, 34, 35, 36, 36, 37, 38, 39, 41, 42, 43, 44, 46, 48, 49, 51, 51, 54, 54, 60, 63, 63, 68, 70, 72, 73, 75, 77, 79, 80, 81, 82, 90, 94, 108, 111, 124, 128, 136, 139, 143, 144, 144, 144, 145, 150, 157, 185, 212, 214, 247, 260, 284, 292, 293, 293, 294, 314, 316, 317, 324, 327, 330, 338, 339, 339, 346, 346, 347, 350, 356, 356, 366, 367, 368, 378, 381, 381, 385, 386, 394, 398, 399, 401, 402, 404, 408, 424, 429, 449, 463, 467, 482, 485, 491, 531, 540, 586, 846], "q = (0, 1/2, 1/2)": [32, 34, 34, 36, 37, 37, 38, 39, 39, 43, 43, 45, 47, 48, 49, 49, 51, 51, 59, 59, 60, 65, 66, 70, 72, 73, 76, 77, 79, 80, 81, 83, 87, 99, 102, 116, 120, 130, 134, 140, 142, 144, 144, 144, 145, 150, 157, 185, 211, 214, 244, 269, 281, 285, 288, 300, 303, 303, 314, 325, 326, 326, 332, 332, 335, 345, 345, 348, 349, 351, 353, 357, 359, 367, 371, 375, 377, 387, 389, 389, 393, 397, 398, 401, 402, 405, 406, 418, 436, 448, 458, 474, 477, 488, 490, 531, 540, 586, 846], "q = (1/2, 1/2, 0)": [46, 48, 48, 49, 50, 50, 51, 52, 52, 54, 57, 59, 59, 63, 67, 68, 71, 75, 76, 81, 84, 85, 89, 93, 94, 98, 102, 104, 104, 107, 109, 119, 132, 132, 134, 134, 135, 136, 136, 138, 138, 139, 139, 141, 141, 153, 170, 194, 199, 228, 229, 229, 232, 245, 246, 246, 251, 252, 265, 270, 280, 282, 289, 292, 294, 300, 303, 317, 318, 318, 322, 333, 338, 338, 339, 340, 341, 348, 348, 361, 401, 406, 431, 439, 443, 448, 463, 467, 472, 473, 482, 485, 489, 490, 491, 501, 522, 673, 775], "q = (1/2, 0, 0)": [47, 48, 48, 49, 49, 50, 50, 52, 54, 54, 55, 58, 61, 65, 67, 67, 70, 75, 78, 80, 82, 87, 88, 92, 95, 99, 101, 101, 107, 108, 108, 119, 132, 132, 134, 134, 135, 136, 136, 138, 138, 139, 139, 141, 141, 153, 170, 194, 199, 228, 229, 229, 231, 239, 246, 246, 254, 264, 267, 268, 274, 275, 279, 296, 301, 304, 305, 315, 319, 323, 327, 328, 330, 333, 335, 340, 344, 348, 356, 358, 399, 410, 429, 433, 447, 456, 457, 462, 475, 475, 482, 483, 487, 491, 492, 501, 522, 673, 775], "q = (1/2, 0, 1/2)": [47, 49, 49, 49, 50, 51, 51, 54, 56, 59, 60, 63, 65, 66, 67, 67, 69, 72, 74, 78, 82, 83, 92, 93, 94, 99, 105, 106, 110, 112, 113, 120, 135, 136, 138, 138, 139, 140, 140, 141, 141, 142, 142, 142, 142, 156, 174, 185, 194, 232, 232, 235, 238, 251, 252, 255, 259, 267, 268, 271, 272, 274, 278, 293, 297, 302, 304, 309, 309, 316, 317, 318, 324, 325, 330, 333, 334, 348, 360, 383, 386, 402, 416, 423, 433, 436, 446, 452, 454, 462, 468, 470, 470, 474, 476, 489, 522, 646, 813], "q = (1/2, 1/2, 1/2)": [47, 49, 49, 49, 49, 51, 52, 54, 54, 59, 61, 63, 64, 67, 67, 67, 68, 71, 74, 77, 83, 86, 88, 91, 97, 101, 103, 107, 109, 111, 115, 119, 135, 136, 138, 139, 139, 140, 140, 141, 141, 142, 142, 142, 142, 156, 174, 185, 194, 230, 232, 239, 241, 248, 250, 257, 258, 258, 263, 272, 282, 283, 288, 289, 292, 295, 296, 308, 310, 315, 318, 322, 322, 328, 329, 330, 346, 349, 349, 385, 389, 396, 420, 424, 428, 439, 443, 450, 459, 463, 463, 469, 474, 474, 475, 489, 522, 646, 813]}, "dispersion_cm-1": {"(ζ, 0, 0)": {"ζ = 0": [0, 0, 0, 17, 17, 25, 26, 30, 30, 34, 34, 46, 46, 50, 51, 54, 55, "…", 456, 554, 573, 604, 778], "ζ = 1/4*": [26, 26, 28, 31, 33, 35, 36, 37, 39, 41, 41, 44, 45, 46, 59, "…", 486, 494, 545, 652, 775], "ζ = 1/2": [47, 48, 48, 49, 49, 50, 50, 52, 54, 54, 55, 58, 61, 65, 67, 67, "…", 492, 501, 522, 673, 775]}, "(0, ζ, 0)": {"ζ = 0": [0, 0, 0, 17, 17, 25, 26, 30, 30, 34, 35, 46, 46, 50, 51, 54, 55, "…", 455, 542, 573, 625, 778], "ζ = 1/4*": [4, 7, 8, 13, 20, 21, 23, 30, 31, 37, 39, 41, 47, 49, 50, "…", 455, 542, 573, 625, 778], "ζ = 1/2": [8, 9, 13, 13, 15, 16, 25, 26, 36, 37, 42, 43, 44, 44, 54, "…", 455, 542, 573, 625, 778]}, "(0, 0, ζ)": {"ζ = 0": [0, 0, 0, 17, 17, 25, 26, 30, 31, 34, 34, 46, 46, 50, 51, 54, 55, "…", 484, 542, 578, 604, 791], "ζ = 1/4*": [21, 21, 24, 25, 27, 29, 30, 34, 35, 40, 40, 44, 45, 49, 50, 54, "…", 489, 541, 549, 580, 830], "ζ = 1/2": [32, 34, 35, 36, 36, 37, 38, 39, 41, 42, 43, 44, 46, 48, 49, "…", 491, 531, 540, 586, 846]}}, "density_of_states": {"bin_width_cm-1": 50, "percent_of_modes": [11, 19, 16, 3, 4, 9, 13, 7, 7, 8, 1, 0, 1, 0, 0, 0, 1]}, "mean_frequency_cm-1": 236, "mean_frequency_by_element_cm-1": {"Pb": 94, "Ti": 336, "O": 356}, "debye_temperature_of_the_mean_frequency_K": 453, "widest_gap_cm-1": 102, "branch_groups": [{"branches": 98, "range_cm-1": [0, 673], "kinetic_energy_percent": {"O": 51, "Pb": 46}}, {"branches": 1, "range_cm-1": [775, 846], "kinetic_energy_percent": {"O": 77, "Ti": 23}}], "zero_point_energy_meV_per_atom": 43.9, "vibrational_free_energy_meV_per_atom": {"50 K": 43, "100 K": 38, "200 K": 20, "298 K": -8, "600 K": -134, "1000 K": -358}, "vibrational_entropy_J_per_K_mol_atoms": {"50 K": 5.3, "100 K": 12.1, "200 K": 23.1, "298 K": 31.3, "600 K": 47.4, "1000 K": 59.8}, "isochoric_heat_capacity_J_per_K_mol_atoms": {"50 K": 7.4, "100 K": 12.6, "200 K": 19.0, "298 K": 21.7, "600 K": 24.0, "1000 K": 24.6}, "isochoric_specific_heat_at_298_K_J_per_g_K": 0.209, "mean_on_site_force_constant_N_per_m": {"Pb": 151, "Ti": 425, "O": 133}, "rms_displacement_along_one_axis_at_298_K_Å": {"Pb": 0.105, "Ti": 0.086, "O": 0.113}, "rms_displacement_along_one_axis_at_0_K_Å": {"Pb": 0.035, "Ti": 0.04, "O": 0.061}, "rms_displacement_by_axis_at_298_K_Å": {"Pb": {"a": 0.097, "b": 0.101, "c": 0.115}, "Ti": {"a": 0.072, "b": 0.077, "c": 0.105}, "O": {"a": 0.093, "b": 0.095, "c": 0.143}}}, "ground_state": {"method": "r²SCAN+rVV10", "program": "dft", "energy_above_hull_meV_per_atom": 5, "magnetic_order": "none"}, "notes_on_the_results": {"notes": ["For the interpolation, each force constant, apart from the dipoles' part, which is summed by Ewald's method, is shared among its pair's periodic images, with weights that fall as the seventh power of their distance, and the shares are then adjusted to meet Born and Huang's conditions of rotational invariance and zero stress. That leaves the modes at the superlattice's own wavevectors as they were calculated.", "Calculated apart, the lowest mode is 21 cm⁻¹ at q = (1/5, 0, 0), where the interpolation gives 20.", "The zone's boundary is listed only where a wave doubles the cell. The softest mode there has 89% of its kinetic energy on Pb, and moves the atoms mostly along c.", "The displacements are rough, since they rest on long waves that slide layers, chains or molecules past one another.", "The dispersion's lines are in the reciprocal axes of the conventional cell, and run from Γ up to the wave that doubles the primitive cell. A point with * is interpolated, which is least sure for the lowest branches, and can make a real mode imaginary, or an imaginary one real. At ζ = 0 the longitudinal modes have their shift for that direction. On a superlattice under 10 Å across, a low mode with * can be off by half or more, as one was in our test of HfVGe. Only the lowest and the highest modes are listed, and … stands for the rest."]}, "run_times": {"this_property": ["r²SCAN+rVV10 single point, 297 runs: from 29 s (33 atoms, 50 k-points) to 7.6 min (165 atoms, 10 k-points) on 16 vCPUs, summing to 14 h.", "r²SCAN DFPT permittivity and Born charges with their ground state (33 atoms, 36 k-points, further k-points of its own for the field's response): 2.2 min on 16 vCPUs (AMD EPYC).", "phonopy, phonon spectrum and thermal properties from given force constants (33 atoms): 15 s on 4 vCPUs (Intel Xeon).", "phonopy, phonon spectrum and thermal properties from given force constants (33 atoms): 1.7 min on 1 vCPU (Intel Xeon).", "phonopy, phonon density of states from given force constants (33 atoms): 16 s on 1 vCPU (Intel Xeon).", "phonopy, phonon dispersion from given force constants (33 atoms): 3 s on 1 vCPU (Intel Xeon).", "Together these used 224 vCPU-hours."]}}